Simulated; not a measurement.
{"formula": "CdBe4Te5", "space_group": "I-4m2", "property": "Pockels effect", "method": {"name": "r²SCAN perturbation theory for χ⁽²⁾, the Raman tensors and the Born charges, and r²SCAN+rVV10 finite displacements for the vibrations at Γ, in a clamped cell at 0 K and at low optical frequency", "program": "The DFT code, with our own scripts for combining those by Veithen, Gonze and Ghosez's formula", "known_error": "In our tests on ten bulk crystals with gaps over 1.5 eV in r²SCAN, a main entry was typically 16% from the measured one and 0.6 to 1.3 times it, but three or four times off against films of AlN and GaN, and other entries were rougher."}, "notes": ["r is in Voigt's notation, with x, y and z along a, b and c. Symmetry gives the entries that aren't listed, and all change sign in the inverted crystal.", "Each largest value is over all polarisations of the light and directions of the field. The field's sense, which isn't given, is the one that makes r positive, and its parts' signs follow that.", "A field E changes the refractive index n by −n³rE/2.", "The values leave out spin–orbit coupling.", "The remaining notes are on the crystal's structure and ground state.", "The gap in r²SCAN+rVV10 is typically 20 to 30% too narrow, by our tests.", "With spin–orbit coupling a gap in r²SCAN+rVV10 is usually too narrow, so it needn't be nearer the real one than the gap without."], "values": {"largest_r_pm_per_V": 1.36, "largest_n3r_pm_per_V": 25.9, "largest_n3r_over_the_permittivity_along_the_field_pm_per_V": 2.86, "of_the_largest_r": {"light_polarised": "at θ = 46° from z and φ = 0° from x", "field": "at θ = 78° from z and φ = 0° from x", "electrons_part_pm_per_V": 1.3, "ions_part_pm_per_V": 0.06, "clamped_permittivity_along_the_field": 9.08, "vibrations_that_give_most": [{"frequency_cm-1": 40, "part_pm_per_V": 0.79, "kinetic_energy": "61% on Te and 37% on Cd"}, {"frequency_cm-1": 438, "part_pm_per_V": -0.56, "kinetic_energy": "94% on Be"}]}, "r_pm_per_V": {"r51": 1.33, "r13": 0.53}, "electrons_parts_pm_per_V": {"r51": 1.19, "r13": 1.23}, "ions_parts_pm_per_V": {"r51": 0.14, "r13": -0.7}, "refractive_indices_for_light_polarised": {"across c": 2.651, "along c": 2.694}}, "structure": {"cell": {"a": 4.074, "c": 29.612}, "sites": [["Cd", "2a", 0, 0, 0], ["Be", "4e", 0, 0, 0.2033], ["Be", "4e", 0, 0, 0.3905], ["Te", "2c", 0, 0.5, 0.25], ["Te", "4f", 0, 0.5, 0.0637], ["Te", "4f", 0, 0.5, 0.6565]], "relaxed_in": "r²SCAN+rVV10", "starting_structure": "a calculated one, made by putting other elements into a structure from the Materials Project or the Crystallography Open Database and relaxing it with the learned potential PET-OMat"}, "ground_state": {"method": "r²SCAN+rVV10", "program": "dft", "energy_above_hull_meV_per_atom": 34, "magnetic_order": "none"}, "notes_on_the_results": {"notes": ["The electrons' response keeps r²SCAN's own gap, which is about 2.1 eV on its k-mesh, though a mesh can miss the band edges. The cell is clamped, as above its acoustic resonances, so the part that a piezoelectric strain adds is left out.", "The product n³r is largest for about the same light and field as r.", "The ratio of n³r to the clamped permittivity along the field is largest for about the same light and field as r."]}, "run_times": {"this_property": ["r²SCAN DFPT Raman tensors and χ⁽²⁾ with their ground state (10 atoms, 49 k-points, 200-point k-mesh for the density and further k-points of its own for the field's response): 2.8 min on 16 vCPUs (AMD EPYC).", "r²SCAN+rVV10 finite-difference Γ-point phonons with their ground state (10 atoms, 81 k-points): 66 s on 16 vCPUs (AMD EPYC).", "r²SCAN DFPT permittivity and Born charges with their ground state (10 atoms, 81 k-points, further k-points of its own for the field's response): 41 s on 16 vCPUs (AMD EPYC).", "Together these used 74 vCPU-minutes."]}}